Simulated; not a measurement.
{"formula": "Sr2CeHfAs4", "space_group": "P2/m", "property": "effective masses", "method": {"name": "r²SCAN+rVV10 without spin–orbit coupling or phonons, as the bare bands' conductivity masses, averaged over each edge's carriers at 300 K", "program": "Our DFT code and BoltzTraP2 26.3.1", "known_error": "We have no test on f bands, whose masses depend strongly on the functional."}, "notes": ["A carrier's mass is the harmonic mean over directions.", "The distance to the next band is the least at one k-point, among the states within 0.1 eV of the edge.", "The remaining notes are on the crystal's structure and ground state.", "r²SCAN leaves the 4f electron of trivalent Ce at the Fermi level, which can make an insulator a metal. A partly filled 4f shell has several states in r²SCAN, and a calculation can end in one that is up to 0.1 eV per atom above the lowest."], "caution": "Some of these results are doubtful; see the notes after them.", "structure": {"cell": {"a": 7.192, "b": 4.154, "c": 7.438, "beta": 108.63}, "sites": [["Sr", "1a", 0, 0, 0], ["Sr", "1e", 0.5, 0.5, 0], ["Ce", "1f", 0, 0.5, 0.5], ["Hf", "1g", 0.5, 0, 0.5], ["As", "2m", 0.253, 0, 0.7173], ["As", "2n", 0.2742, 0.5, 0.2873]], "relaxed_in": "r²SCAN+rVV10", "starting_structure": "a calculated one from the Alexandria database"}, "values": {"electron_mass_mₑ": 0.56, "electron_masses_by_direction_mₑ": {"along b": 0.36, "at 5° from [101]": 0.49, "at 7° from [10−1]": 1.9}, "electron_density_of_states_mass_mₑ": 0.92, "effective_density_of_conduction_states_at_300_K_per_cm3": 2.2e+19, "conduction_bottom_at": "Γ", "distance_to_the_next_conduction_band_eV": 0.0, "hole_mass_mₑ": 0.69, "hole_masses_by_direction_mₑ": {"at 9° from a": 0.54, "along b": 0.61, "at 9° from the normal to the ab plane": 1.2}, "hole_density_of_states_mass_mₑ": 0.86, "effective_density_of_valence_states_at_300_K_per_cm3": 2e+19, "valence_top_at": "Γ", "distance_to_the_next_valence_band_eV": 0.0}, "ground_state": {"method": "r²SCAN+rVV10", "program": "our DFT code", "energy_above_hull_meV_per_atom": 14, "magnetic_order": "none"}, "repeats": [{"of": "a calculation of effective masses", "report": ["Carrier masses, on the structure that our DFT code relaxed, by BoltzTraP2 on VASP's bands in r²SCAN+rVV10 without spin–orbit coupling, whose gap is 0.35 eV. They are averaged over the carriers in all of a band edge's valleys at 300 K, with one relaxation time.", "Electrons, whose edge lies at Γ: 0.40 mₑ along b, 0.56 at 4° from [101] and 2.47 at 6° from [10−1], with a harmonic mean of 0.64. Their density-of-states mass, with all bands and valleys, is 1.05 mₑ. At the edge's own wavevector, the next band lies 0.20 eV higher. Among the states within 0.1 eV of the edge, that vertical distance falls to zero.", "Holes, whose edge lies at Γ: 0.54 mₑ at 9° from a, 0.62 along b and 1.17 at 9° from the normal to the ab plane, with a harmonic mean of 0.70. Their density-of-states mass, with all bands and valleys, is 0.85 mₑ. At the edge's own wavevector, the next band lies 0.03 eV lower. Among the states within 0.1 eV of the edge, that vertical distance falls to zero.", "Each run chooses its own uniform k-mesh, which here has 250 points, so part of any difference from another run may be the mesh's."], "run_times": {"this_calculation": ["BoltzTraP2, band interpolation and Boltzmann transport (8 atoms, 10 bands, 598 irreducible k-points): 7 s on 4 vCPUs (Intel Xeon)."]}}], "notes_on_the_results": {"notes": ["The conduction band may be cerium's 4f, which r²SCAN misplaces.", "The remaining notes are on the crystal's structure and ground state.", "In r²SCAN+rVV10, a gap as narrow as this crystal's is often half the real one, or less.", "Its Ce comes out tetravalent, with no moment, which is doubtful in a compound without N, O, F or Cl: in our tests Ce was trivalent in all 30 such compounds that had a gap and a measured structure, though most of their formulas ask for that. So the real crystal, if it exists, may have moments on Ce, and then a narrower gap or none, whatever the method's usual error."]}, "run_times": {"this_property": ["Our DFT code, r²SCAN+rVV10 single point with band energies, 5 runs (8 atoms, 120 k-points): from 7 s (bands at 262 k-points) to 24 s (bands at 290 k-points) on 16 vCPUs, summing to 85 s.", "BoltzTraP2, band interpolation and Boltzmann transport (8 atoms, 10 bands, 598 irreducible k-points): 7 s on 4 vCPUs (AMD EPYC).", "Together these used 23 vCPU-minutes."]}}